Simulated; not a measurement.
{"formula": "C", "crystal": "diamond", "space_group": "Fd-3m", "property": "how much a point defect lowers the lattice thermal conductivity", "of": {"defect": "Zn on C's site", "site": "8a (0.125, 0.125, 0.125)", "charge": -1, "unpaired_electrons": 1, "masses_amu": {"Zn": 65.4, "C": 12.0}, "1e20_per_cm3_as_percent_of_the_atoms": 0.056}, "method": {"programs": "VASP 6.6.1, with our own scripts for the relaxations and force constants", "steps": ["The defect's spin and starting structure were taken from a separate search of ours in VASP, among several structures. By that search's energies in r²SCAN, set against HSE06's band edges, this is its stable charge for Fermi levels from 2.11 to 3.22 eV above the valence-band top, in a gap of 5.3 eV.", "The aim was to relax it in r²SCAN in supercells of 64 and 216 sites, and in HSE06 and PBEsol in 64, in a uniform background charge, and to take its force constants from moving the nearby atoms by ±0.02 Å, for its scattering of phonons. The runs have a cutoff of 420 eV and one k-point, away from Γ, but for r²SCAN's relaxation in the small supercell, which has 4 symmetric ones."], "sites_in_the_supercells": {"small": 64, "large": 216}}, "no_result": "Relaxed in r²SCAN, in the small supercell with 4 symmetric k-points, its highest filled level lies only 0.07 eV below the lowest empty one of that spin. Its vibrations would then mix those levels, which force constants don't describe.", "structure": {"host": {"cell_in_Å": {"r²SCAN": {"a": 3.561}, "HSE06": {"a": 3.543}, "PBEsol": {"a": 3.555}}, "sites_in_r²SCAN": [["C", "8a", 0.125, 0.125, 0.125]], "origin_choice": 2, "starting_structure": "a measured one from the Crystallography Open Database"}}, "notes": ["VASP prints its BRMIX warning once in a charged cell's first, rough run, since that starts from neutral atoms' density. That one is harmless."], "run_times": ["r²SCAN relaxation in VASP (64 atoms): 644 s on 32 vCPUs (AMD EPYC)."]}